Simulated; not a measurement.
{"material": "amorphous SiO₂/largely crystalline HfO₂ with an oxide layer of 75% Ti and 25% Eu", "family": "dipole layers between amorphous silica and largely crystalline hafnia", "design": {"dopant": "Eu", "codopant": "Ti", "share": 75}, "added_cations_1e14_per_cm2": {"Eu": 1.81, "Ti": 5.44}, "method": "Learned potentials made this structure. NEP89 quenched the two films, and PET-MAD relaxed them, and then, with every mass set to 25 u, melted the middle of the stack at 5000 K, held it at 3200 K for 4.5 ps, cooled it to 1400 K in 9 ps and then to 100 K, and relaxed it. r²SCAN in VASP at 420 eV (PAW, Γ point, dipole correction) then relaxed it for up to 12 steps, towards 0.12 eV/Å. Atoms tagged 0 stayed where the potentials put them, and those tagged 2 moved as one body. A threshold shift is the vacuum step of a blank, which is the same stack with a layer of HfO₂, less this stack's. The learned potential is poor for open 4f shells, so it melted Y in place of Eu, and only the DFT relaxation tells the two apart. There Eu is trivalent, with its 4f electrons held in the core, so their levels are left out of the gap. Our DFT code has no PAW file of Eu, Gd or Yb with 4f in the core, so VASP calculated these cells. The undoped ones are our DFT code's.", "check_against_measurements": "This method missed its check: for six elements, differences between mean shifts were 0.32 V off, where 0.25 was allowed and predicting no change gives 0.44. That supports a large change's direction, and not its size. The other quantities are unchecked. No measured shift was compared for Eu. Measured with Ti alone, in other stacks: about +0.25 V for 1 nm of its oxide (Maeng et al., Applied Physics Letters 96, 082905, 2010).", "limits": "There is no silicon channel, gate metal or fixed charge, and the layer was put at the interface by hand. The potentials have no explicit long-range electrostatics. PET-MAD's energies favour large dipoles more than r²SCAN's do, so it probably exaggerates differences between layers. The slab's free faces can set its gap. The melt's height is fixed by an assumed volume for each oxide, which the added thickness mostly repeats.", "note": "This is one small glass. Its step scatters from glass to glass by 0.6 to 1.2 V, depending on the layer, so only the mean of many is a prediction. A state's shares are of its weight inside VASP's PAW spheres, and another division would give other shares.", "zero_of_the_shifts": "The blank only adds HfO₂ to HfO₂, which should shift nothing, yet its vacuum step lies 0.26 ± 0.05 V from that of the stack with no layer, for an unknown cause. So the zero of these shifts is unsure by about that much, and those from the blank were mostly more negative than the measured ones. This layer's mean shift is negative from the blank and positive from the stack with no layer, so the calculation doesn't show which way it moves a threshold.", "threshold_shift_of_all_cells_V": {"mean": -0.197, "standard_error": 0.057, "cells": 125, "mean_from_the_stack_with_no_layer": 0.061}, "r2SCAN": {"vacuum_step_hafnia_less_silica_eV": -1.613, "slab_gap_eV": 3.387, "highest_filled_state_shares": {"O": 0.92, "Si": 0.0, "Hf": 0.02, "Ti": 0.02, "Eu": 0.04}, "lowest_empty_state_shares": {"O": 0.09, "Si": 0.0, "Hf": 0.02, "Ti": 0.89, "Eu": 0.01}, "threshold_shift_V": -0.032, "largest_force_left_eV_per_angstrom": 0.528, "dopants": {"Eu": {"effective_coordination_number": 6.42, "oxygen_bond_angstrom": 2.373, "share_of_its_oxygens_on_Si": 0.38, "share_of_its_oxygens_on_Hf": 0.46}, "Ti": {"effective_coordination_number": 4.59, "oxygen_bond_angstrom": 1.902, "share_of_its_oxygens_on_Si": 0.32, "share_of_its_oxygens_on_Hf": 0.48}}, "Si_O_Si_bridges": 42, "oxygens_on_one_Si": 12, "O_O_bonds": 0}, "structure_from_the_learned_potentials": {"cell_angstrom": [10.5, 10.5, 29.0], "elements": "O O O O O O Si Si Si O O O Si O Si Si Si Si O O O O O Si O O O Si O O Si O O O Si O O O Si O O Si O O O O O Si Si O Si O O O O O Si O O Si O Si O Si Si Si O O Si O O O O Hf Hf O Hf Hf O O Hf O O O Hf O O O O O O O Hf O Hf O O O O O Hf Hf O O O Hf Hf Hf O Hf O Hf O O O Hf O Hf O O O O O Hf O O O O O Hf O O Hf O Hf O O O Hf O O Hf Hf O Ti Eu Ti O O O Ti O O Ti O O Eu Ti O O O O O O O Ti O", "tags": "11001100000011010001100001110101101101101100000100001011100001010101011112222112122221212122212121222122211211112112121221211112221211111111221211111111111111111111111", "positions_angstrom": [[2.074, 5.234, 13.111], [3.061, 5.655, 10.664], [2.245, 6.961, 5.958], [9.739, 0.756, 5.172], [0.572, 1.238, 10.975], [6.574, 10.194, 10.497], [4.377, 3.445, 6.74], [8.325, 4.834, 6.52], [2.793, 5.748, 6.887], [3.972, 4.904, 6.108], [1.731, 2.239, 8.81], [9.006, 8.667, 5.5], [6.347, 9.684, 12.033], [4.714, 9.593, 12.26], [6.05, 4.673, 8.748], [7.636, 7.535, 13.599], [5.438, 9.182, 6.576], [8.047, 7.608, 6.297], [8.058, 1.578, 6.943], [1.837, 3.453, 11.177], [3.878, 8.039, 10.327], [2.16, 9.079, 7.709], [0.265, 2.458, 6.748], [9.608, 6.411, 8.531], [4.755, 3.789, 8.3], [7.251, 4.036, 9.688], [6.581, 3.906, 13.587], [0.664, 10.162, 11.277], [3.973, 8.956, 5.901], [7.875, 6.94, 17.301], [6.451, 1.424, 6.82], [2.355, 8.19, 16.675], [1.765, 3.471, 15.241], [10.213, 9.863, 7.379], [8.77, 4.261, 10.286], [10.002, 3.313, 9.74], [1.187, 9.284, 5.301], [5.477, 5.985, 9.521], [2.798, 4.575, 11.814], [9.506, 5.06, 7.633], [9.272, 5.828, 10.011], [1.196, 4.759, 14.369], [5.422, 9.258, 8.219], [1.712, 4.614, 7.358], [3.032, 2.526, 6.626], [6.487, 8.022, 6.17], [5.645, 2.652, 6.108], [3.956, 6.562, 9.684], [9.346, 2.083, 6.082], [3.34, 6.514, 8.199], [2.411, 8.58, 6.173], [6.914, 4.845, 7.367], [0.982, 5.987, 15.417], [8.411, 7.38, 7.906], [0.408, 9.4, 9.854], [10.199, 9.866, 12.533], [0.893, 2.585, 10.182], [0.404, 7.352, 8.302], [8.251, 6.157, 5.583], [1.647, 2.975, 7.381], [6.047, 0.08, 6.016], [3.632, 9.469, 11.04], [5.942, 1.275, 8.353], [5.017, 3.566, 13.686], [10.173, 9.781, 5.758], [5.526, 10.498, 9.262], [8.738, 3.546, 5.598], [4.066, 0.129, 9.971], [0.667, 8.96, 8.323], [4.639, 4.272, 15.148], [2.188, 9.717, 11.666], [4.243, 4.085, 12.361], [9.216, 1.39, 14.516], [2.101, 4.456, 22.296], [9.098, 4.45, 22.302], [0.349, 0.315, 22.004], [0.354, 7.04, 23.397], [7.135, 7.988, 19.751], [5.466, 4.162, 20.184], [7.352, 5.565, 22.017], [0.277, 8.171, 19.688], [7.352, 0.316, 22.011], [5.604, 5.896, 23.828], [0.334, 3.036, 21.813], [3.85, 1.787, 23.397], [9.162, 9.447, 20.134], [2.099, 0.647, 23.814], [2.597, 1.223, 16.786], [5.598, 3.084, 23.782], [0.257, 6.695, 18.187], [2.109, 8.34, 23.76], [3.868, 8.289, 21.809], [0.345, 1.788, 23.396], [10.344, 3.978, 17.941], [3.859, 7.042, 23.397], [2.053, 9.249, 20.221], [9.105, 8.337, 23.774], [7.271, 4.418, 18.163], [2.105, 5.9, 23.82], [2.093, 3.086, 23.763], [5.604, 9.701, 22.293], [9.025, 5.485, 18.442], [9.101, 0.642, 23.822], [3.854, 0.316, 22.002], [5.609, 8.338, 23.772], [5.849, 0.387, 17.907], [9.069, 0.155, 18.398], [5.604, 4.451, 22.305], [5.407, 6.922, 19.592], [3.702, 2.53, 19.858], [7.524, 1.543, 17.966], [5.179, 0.298, 14.594], [5.596, 0.641, 23.82], [4.796, 6.744, 16.971], [1.93, 1.732, 19.65], [7.348, 1.788, 23.404], [5.658, 9.433, 20.233], [9.1, 9.701, 22.295], [5.507, 1.561, 19.555], [9.107, 5.894, 23.826], [3.858, 3.037, 21.816], [2.555, 4.314, 20.063], [3.856, 5.564, 22.012], [3.855, 8.468, 19.726], [0.822, 10.254, 15.188], [8.4, 6.197, 13.178], [4.235, 9.501, 17.995], [9.092, 3.085, 23.78], [7.346, 3.034, 21.819], [2.102, 9.706, 22.289], [0.02, 1.35, 17.466], [0.351, 5.562, 22.011], [4.03, 5.386, 18.913], [3.924, 9.33, 14.874], [0.244, 2.812, 19.567], [9.147, 1.695, 19.806], [9.03, 4.237, 20.145], [8.899, 9.874, 16.395], [3.477, 2.979, 16.272], [7.332, 9.365, 18.264], [0.348, 8.287, 21.811], [7.357, 7.042, 23.404], [7.215, 2.959, 19.565], [7.358, 8.286, 21.814], [8.409, 4.44, 13.528], [6.47, 5.36, 16.121], [1.698, 6.488, 17.024], [8.323, 4.346, 15.522], [8.902, 6.938, 19.865], [0.34, 9.474, 18.202], [4.186, 8.394, 16.423], [7.018, 8.226, 12.272], [4.233, 3.396, 18.088], [9.692, 10.239, 14.323], [2.752, 5.035, 17.234], [5.148, 1.449, 16.342], [9.964, 2.925, 15.895], [7.686, 8.533, 16.251], [10.284, 4.119, 13.925], [4.43, 2.061, 13.951], [2.737, 6.916, 19.115], [8.666, 3.875, 11.831], [8.592, 8.568, 14.429], [6.724, 0.111, 13.303], [6.098, 9.546, 16.118], [1.298, 0.012, 16.867], [6.65, 7.201, 14.861]]}, "structure_after_r2SCAN": {"cell_angstrom": [10.5, 10.5, 29.0], "elements": "O O O O O O Si Si Si O O O Si O Si Si Si Si O O O O O Si O O O Si O O Si O O O Si O O O Si O O Si O O O O O Si Si O Si O O O O O Si O O Si O Si O Si Si Si O O Si O O O O Hf Hf O Hf Hf O O Hf O O O Hf O O O O O O O Hf O Hf O O O O O Hf Hf O O O Hf Hf Hf O Hf O Hf O O O Hf O Hf O O O O O Hf O O O O O Hf O O Hf O Hf O O O Hf O O Hf Hf O Ti Eu Ti O O O Ti O O Ti O O Eu Ti O O O O O O O Ti O", "tags": "11001100000011010001100001110101101101101100000100001011100001010101011112222112122221212122212121222122211211112112121221211112221211111111221211111111111111111111111", "positions_angstrom": [[2.142, 5.203, 13.063], [3.022, 5.712, 10.617], [2.245, 6.961, 5.958], [9.739, 0.756, 5.172], [0.627, 1.24, 10.984], [6.682, 10.128, 10.41], [4.377, 3.445, 6.74], [8.325, 4.834, 6.52], [2.793, 5.748, 6.887], [3.972, 4.904, 6.108], [1.731, 2.239, 8.81], [9.006, 8.667, 5.5], [6.535, 9.52, 11.905], [4.888, 9.532, 12.239], [6.05, 4.673, 8.748], [7.788, 7.411, 13.424], [5.438, 9.182, 6.576], [8.047, 7.608, 6.297], [8.058, 1.578, 6.943], [1.824, 3.483, 11.13], [3.93, 8.059, 10.33], [2.16, 9.079, 7.709], [0.265, 2.458, 6.748], [9.608, 6.411, 8.531], [4.755, 3.789, 8.3], [7.238, 4.015, 9.672], [6.552, 4.176, 13.612], [0.703, 10.166, 11.286], [3.973, 8.956, 5.901], [7.634, 6.892, 17.151], [6.451, 1.424, 6.82], [2.011, 8.415, 16.511], [1.719, 3.35, 15.094], [10.213, 9.863, 7.379], [8.752, 4.232, 10.279], [9.988, 3.292, 9.737], [1.187, 9.284, 5.301], [5.482, 5.987, 9.518], [2.813, 4.591, 11.727], [9.506, 5.06, 7.633], [9.262, 5.801, 10.006], [1.225, 4.692, 14.268], [5.422, 9.258, 8.219], [1.712, 4.614, 7.358], [3.032, 2.526, 6.626], [6.487, 8.022, 6.17], [5.645, 2.652, 6.108], [3.971, 6.589, 9.67], [9.346, 2.083, 6.082], [3.34, 6.514, 8.199], [2.411, 8.58, 6.173], [6.914, 4.845, 7.367], [1.054, 5.924, 15.303], [8.411, 7.38, 7.906], [0.46, 9.402, 9.861], [10.137, 9.905, 12.472], [0.889, 2.583, 10.168], [0.404, 7.352, 8.302], [8.251, 6.157, 5.583], [1.647, 2.975, 7.381], [6.047, 0.08, 6.016], [3.696, 9.47, 11.075], [5.942, 1.275, 8.353], [5.097, 3.505, 13.438], [10.173, 9.781, 5.758], [5.565, 10.491, 9.255], [8.738, 3.546, 5.598], [4.147, 0.147, 10.038], [0.667, 8.96, 8.323], [4.492, 3.94, 14.91], [2.244, 9.735, 11.69], [4.284, 4.094, 12.172], [8.814, 1.577, 14.211], [1.913, 4.136, 22.008], [8.91, 4.13, 22.014], [0.162, -0.006, 21.716], [0.167, 6.719, 23.109], [6.99, 7.739, 19.377], [5.316, 3.903, 19.954], [7.165, 5.245, 21.729], [0.054, 7.954, 19.38], [7.165, -0.004, 21.723], [5.416, 5.576, 23.54], [0.146, 2.716, 21.525], [3.663, 1.466, 23.109], [8.905, 9.173, 19.859], [1.912, 0.326, 23.526], [2.384, 1.126, 16.723], [5.41, 2.764, 23.494], [0.203, 6.509, 17.886], [1.922, 8.019, 23.472], [3.681, 7.968, 21.521], [0.158, 1.468, 23.108], [10.297, 3.79, 17.761], [3.672, 6.721, 23.109], [1.869, 8.958, 19.912], [8.917, 8.017, 23.486], [7.11, 4.275, 17.932], [1.918, 5.579, 23.532], [1.905, 2.766, 23.475], [5.417, 9.381, 22.005], [8.915, 5.236, 18.098], [8.913, 0.321, 23.534], [3.666, -0.004, 21.714], [5.422, 8.018, 23.484], [5.678, 0.279, 17.553], [8.824, 0.002, 18.199], [5.416, 4.13, 22.017], [5.232, 6.669, 19.136], [3.5, 2.123, 19.638], [7.32, 1.447, 17.7], [5.191, 0.213, 14.226], [5.408, 0.321, 23.532], [4.293, 6.88, 16.136], [1.72, 1.412, 19.526], [7.161, 1.467, 23.116], [5.504, 9.084, 19.985], [8.912, 9.38, 22.007], [5.316, 1.248, 19.29], [8.92, 5.574, 23.538], [3.671, 2.717, 21.528], [2.326, 3.998, 19.85], [3.669, 5.243, 21.724], [3.718, 8.253, 19.416], [0.397, 10.664, 15.098], [8.643, 6.117, 13.066], [4.098, 9.418, 17.786], [8.904, 2.764, 23.492], [7.159, 2.714, 21.531], [1.915, 9.385, 22.001], [-0.157, 1.218, 17.521], [0.163, 5.242, 21.723], [3.794, 5.04, 18.871], [3.578, 9.648, 14.56], [0.035, 2.498, 19.314], [8.861, 1.452, 19.644], [8.85, 3.978, 19.84], [8.538, 9.989, 16.1], [3.35, 2.834, 16.174], [7.093, 9.25, 17.973], [0.161, 7.967, 21.523], [7.169, 6.721, 23.116], [7.061, 2.773, 19.308], [7.171, 7.965, 21.526], [8.479, 4.379, 13.502], [6.3, 5.242, 15.855], [1.802, 6.476, 16.874], [8.392, 4.372, 15.518], [8.767, 6.677, 19.533], [-0.022, 9.267, 17.894], [3.857, 8.574, 16.029], [7.16, 8.033, 12.051], [4.065, 3.115, 17.982], [9.28, 10.387, 14.113], [2.826, 4.886, 17.048], [4.933, 1.335, 15.975], [10.01, 2.675, 15.741], [7.496, 8.445, 16.006], [10.325, 4.063, 13.79], [4.975, 1.916, 13.307], [2.627, 6.695, 18.789], [8.58, 3.768, 11.801], [8.658, 8.454, 14.324], [7.013, -0.161, 13.216], [5.846, 9.408, 15.785], [1.144, -0.195, 16.688], [6.699, 7.109, 14.613]]}, "run_times": ["melt and quench of 2 cells with the learned potential PET-MAD, 64 runs (167 atoms): 2,162 to 5,588 s each on 4 vCPUs (AMD EPYC, Intel Xeon).", "r²SCAN relaxation in VASP, 128 runs (167 atoms): 905 to 18,581 s each on 16 vCPUs (AMD EPYC, Intel Xeon).", "HSE06 single point in VASP, 4 runs (167 atoms): 1,545 to 2,309 s each on 16 vCPUs (AMD EPYC)."]}